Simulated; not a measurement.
{"formula": "VMoMn4", "space_group": "C2", "property": "orbital make-up of the electronic states", "method": {"name": "r²SCAN, with Löwdin's projections of the states", "program": "our DFT code", "known_error": "In our tests on 61 crystals, our DFT code and VASP agreed within 0.05 eV on a centre and 1 point on a share nine times in ten, but another choice of orbitals often changes a share by 10 to 60% of itself, and typically moves a centre by 0.1 eV, or by 0.3 for an early metal's d and 0.7 for a metal's p."}, "notes": ["Our DFT code projects the states on free atoms' orbitals, made orthogonal by Löwdin's method, and our own script averages over energy, so counts and shares are approximate.", "A shell's centre is the mean energy of the middle 80% of its filled states, over all its element's atoms, and its marks are the means around their 10% and 90% points. Its count includes its share of the bonds, so a formally empty shell has one too.", "Energies are from the Fermi level, and states are counted down to −12 eV, or −17 for V 3d and Mo 4d. A shell may have gaps between its marks, so its centre is a mean and needn't be a level. Weight in a distant band can pull a mark far out, and the centre too.", "Densities of states are of both spins, and are converged to about 5%, except beside narrow peaks and in dips. Those at the Fermi level are averaged over about 0.1 eV, so beside a steep edge they take in its tail.", "The rest of the states lies in shells that aren't named, such as most elements' outer s, or in no orbital, as between the atoms. Most metals' empty p shells aren't projected on, so their neighbours' counts and shares take in part of that weight.", "The remaining notes are on the crystal's structure and ground state.", "The crystal's structure is within 0.1 Å of space group I-4.", "r²SCAN can give a metal moments that are too large, or that the real one lacks, and can choose the wrong order."], "structure": {"cell": {"a": 6.806, "b": 6.927, "c": 4.822, "beta": 134.52}, "sites": [["V", "2a", 0, 0, 0], ["Mo", "2b", 0, 0.2488, 0.5], ["Mn", "4c", 0.0227, 0.6214, 0.7643], ["Mn", "4c", 0.2448, 0.8828, 0.7359]], "relaxed_in": "r²SCAN", "starting_structure": "a calculated one from the Alexandria database"}, "values": {"filled_shells": {"V 3d": {"electrons_per_atom": 3.9, "centre_eV": -1.54, "lower_mark_eV": -3.8, "upper_mark_eV": -0.3}, "Mo 4d": {"electrons_per_atom": 5.5, "centre_eV": -2.05, "lower_mark_eV": -4.3, "upper_mark_eV": -0.4}, "Mn 3d": {"electrons_per_atom": 5.7, "centre_eV": -2.88, "lower_mark_eV": -4.4, "upper_mark_eV": -0.8}}, "states_at_the_fermi_level_per_eV_per_atom": 0.76, "mean_states_per_eV_per_atom_in_ranges_from_the_fermi_level": {"−1.5 to 0 eV": 1.08, "−0.3 to 0 eV": 0.98, "0 to 0.3 eV": 0.8, "0 to 1.5 eV": 1.13}, "shares_at_the_fermi_level_percent": {"Mn 3d": 47, "V 3d": 22, "Mo 4d": 19, "the rest": 13}, "states_at_the_fermi_level_per_eV_per_atom_of_its_element": {"V 3d": 0.98, "Mo 4d": 0.85, "Mn 3d": 0.54}}, "ground_state": {"method": "r²SCAN", "program": "our DFT code", "energy_above_hull_meV_per_atom": 211, "magnetic_order": "antiferromagnetic"}, "notes_on_the_results": {"notes": ["Within 1.5 eV of the Fermi level the density of states, per eV and atom and averaged over about 0.1 eV, is highest (1.46) at −1.30 eV. Within 1.5 eV of the Fermi level it is lowest (0.76) at the Fermi level.", "The remaining notes are on the crystal's structure and ground state.", "The crystal's relaxation began in space group F-43m with 6 atoms in the primitive cell, and didn't keep that symmetry."]}, "run_times": {"this_property": ["Our DFT code, r²SCAN single point with density of states (12 atoms, 320 k-points, 1,960-point k-mesh for the density of states, spin-polarised): 2.3 min on 16 vCPUs (AMD EPYC)."]}}